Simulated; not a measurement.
{"formula": "SrInNbO5", "space_group": "C2/c", "property": "large polarons", "method": {"name": "r²SCAN, by Fröhlich's model and Feynman's solution of it, from the band masses, the Born charges and the vibrations at Γ", "program": "dft", "known_error": "In our tests on six simple semiconductors and halides, the electrons' coupling lay within 20% of the value that follows from measurements in five (listed by Devreese, arXiv:cond-mat/0004497) and was half of it in CuCl (whose measured phonon we took from memory), and holes, edges of d or f bands and compounds of Pb, Bi or Po weren't tested."}, "notes": ["Spin–orbit coupling is left out. Where an edge is made of the levels of In, other than s levels, it can change that carrier's mass severalfold, and the other values change with the mass.", "Masses are in electron masses, at the polar phonons' energy from each band edge, and α is the Fröhlich coupling. The model leaves out short-range forces, which can trap a carrier whatever its α.", "Here k is in the reciprocal vectors of the cell that is given.", "The remaining notes are on the crystal's structure and ground state.", "In a wide-gap oxide of Ti, V, Nb, Ta, Mo or W, the gap in r²SCAN is typically 0 to 15% below the measured edge of absorption, by our tests."], "caution": "Some of these results are doubtful; see the notes after them.", "structure": {"cell": {"a": 7.104, "b": 9.598, "c": 7.69, "beta": 114.21}, "sites": [["Sr", "4e", 0, 0.3229, 0.25], ["In", "4e", 0, 0.6892, 0.25], ["Nb", "4a", 0, 0, 0], ["O", "4e", 0, 0.0514, 0.25], ["O", "8f", 0.0964, 0.1967, 0.5803], ["O", "8f", 0.2074, 0.4512, 0.9196]], "relaxed_in": "r²SCAN", "starting_structure": "a guess, made by putting other elements into a known structure and scaling its cell"}, "values": {"electron_frohlich_coupling": null, "electron_polaron_binding_meV": null, "electron_polaron_mass_m_e": null, "hole_frohlich_coupling": null, "hole_polaron_binding_meV": null, "hole_polaron_mass_m_e": null, "mean_longitudinal_polar_phonon_meV": null}, "ground_state": {"method": "r²SCAN", "program": "dft", "energy_above_hull_meV_per_atom": 120, "magnetic_order": "none"}, "notes_on_the_results": {"notes": ["A vibration at Γ is imaginary, at 137i cm⁻¹, so the crystal would distort. That vibration's kinetic energy is 66% Nb and 26% O.", "ε∞ is 4.26. What follows is for the undistorted crystal, and leaves out any vibration that stays imaginary with the long wave's own field. By the others, 1/ε∞ − 1/ε₀, as a mean over directions, is 0.295, which is over 1/ε∞, as it can be only in an unstable crystal. The longitudinal polar modes that screen most lie between 2 and 94 meV. One mean stands for them only roughly. Of all this, only ε∞ counts as a value.", "Electrons, at Γ: the conductivity mass is 0.57, and α uses ⟨√m⟩² = 0.58. Summed over the polar modes, α is 7.09, and with a mean phonon of 24 meV the length √(ħ/2mω) is 16.4 Å. The polaron is bound by 201 meV, and its mass is 9.5. The polaron's binding and mass are unsure, since so strongly coupled a carrier may well trap itself and hop, which a large polaron's model doesn't describe. None of these numbers for the electrons counts as a value, since the crystal would distort.", "Holes, at a point near k = (0.29, 0, −0.15): the conductivity mass is 2.4, and α uses ⟨√m⟩² = 2.7. Summed over the polar modes, α is 15.34, and with a mean phonon of 24 meV the length √(ħ/2mω) is 7.7 Å. The polaron is bound by 666 meV, and its mass is 3200. By direction and band, the masses run from about 1.4 to 6.4 or more, so one mass stands for them only roughly. The polaron's binding and mass are unsure, since so strongly coupled a carrier may well trap itself and hop, which a large polaron's model doesn't describe. None of these numbers for the holes counts as a value, since the crystal would distort."]}, "run_times": {"this_property": ["r²SCAN DFPT Γ-point phonons, permittivity and Born charges with their ground state (16 atoms, 45 k-points, further k-points of its own for the field's response): 58 s on 16 vCPUs (Intel Xeon).", "r²SCAN single point with band energies, 2 runs (16 atoms, 45 k-points): 9 s (bands at 105 k-points) and 20 s (bands at 197 k-points) on 16 vCPUs (Intel Xeon).", "r²SCAN single point with band energies (16 atoms, 45 k-points, bands at 1 k-point): 11 s on 4 vCPUs (Intel Xeon).", "Together these used 24 vCPU-minutes."]}}